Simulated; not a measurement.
{"formula": "Mn3SnBr8", "space_group": "R-3m", "property": "effective masses", "method": {"name": "r²SCAN+U+rVV10 without spin–orbit coupling or phonons, as the bare bands' conductivity masses, averaged over each edge's carriers at 300 K", "program": "The DFT code and BoltzTraP2 26.3.1", "known_error": "We have no test on magnets, whose masses depend strongly on the functional and the U."}, "notes": ["A carrier's mass is the harmonic mean over directions.", "The distance to the next band is the least at one k-point, among the states within 0.1 eV of the edge.", "Spin–orbit coupling on its heavy atoms can change the masses markedly.", "The moments are held in their order, which a real crystal may have lost at 300 K. Another order, even of nearly the same energy, can halve or double a heavy mass.", "Values are capped at 50 mₑ. A heavier mass is only rough, and the interpolation's noise can make it far too light.", "These masses can depend strongly on the U, and with the same U two codes differed by a quarter in one of our tests. Real carriers in such a crystal may hop as small polarons, which are left out.", "The remaining notes are on the crystal's structure and ground state.", "In our tests on five chlorides and bromides, the gap in r²SCAN with a U was up to 1.5 eV too narrow.", "r²SCAN+U+rVV10 can choose the wrong magnetic order, or give one to a crystal that really has none."], "structure": {"cell": {"a": 7.987, "c": 18.785}, "sites": [["Mn", "9d", 0.5, 0, 0.5], ["Sn", "3b", 0, 0, 0.5], ["Br", "6c", 0, 0, 0.2466], ["Br", "18h", 0.154, 0.846, 0.0842]], "relaxed_in": "r²SCAN+U+rVV10 (U = 1.7 eV on Mn)", "starting_structure": "a calculated one from the Alexandria database"}, "values": {"electron_mass_mₑ": 2.7, "electron_masses_by_direction_mₑ": {"in the ab plane": 1.8, "along c": "over 50"}, "electron_density_of_states_mass_mₑ": 5.8, "effective_density_of_conduction_states_at_300_K_per_cm3": 3.5e+20, "distance_to_the_next_conduction_band_of_its_spin_eV": 0.0, "hole_mass_mₑ": 2.0, "hole_masses_by_direction_mₑ": {"in the ab plane": 1.4, "along c": 7.4}, "hole_density_of_states_mass_mₑ": 6.2, "effective_density_of_valence_states_at_300_K_per_cm3": 3.9e+20, "distance_to_the_next_valence_band_of_its_spin_eV": 0.06}, "ground_state": {"method": "r²SCAN+U+rVV10", "program": "dft", "energy_above_hull_meV_per_atom": 33, "magnetic_order": "antiferromagnetic"}, "notes_on_the_results": {"notes": ["Electrons: 1.83 mₑ in the ab plane and 270 along c, with a harmonic mean of 2.73. Their density-of-states mass, with all bands and valleys, is 5.83 mₑ. Two bands of one spin meet at the edge, to within 5 meV.", "The magnetic cell is twice as large as the crystal's primitive cell. That folds the bands, so the next band can be the same one, brought from another wavevector.", "The remaining notes are on the crystal's structure and ground state.", "The crystal's relaxation began in space group C2/m with 12 atoms in the primitive cell, and ended within 0.03 Å of the higher symmetry of space group R-3m."]}, "run_times": {"this_property": ["r²SCAN+U+rVV10 single point with band energies, 8 runs (24 atoms, 64 k-points, spin-polarised): from 9 s (bands at 16 k-points) to 2.8 min (bands at 160 k-points) on 16 vCPUs, summing to 13 min.", "BoltzTraP2, band interpolation and Boltzmann transport (24 atoms, 20 bands, 354 irreducible k-points): 5 s on 4 vCPUs (Intel Xeon).", "Together these used 3.6 vCPU-hours."]}}